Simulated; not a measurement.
{"formula": "InSn2Bi", "space_group": "Fm-3m", "property": "orbital make-up of the electronic states", "method": {"name": "r²SCAN+rVV10, with Löwdin's projections of the states", "program": "our DFT code", "known_error": "In our tests on 61 crystals, our DFT code and VASP agreed within 0.05 eV on a centre and 1 point on a share nine times in ten, but another choice of orbitals often changes a share by 10 to 60% of itself, and typically moves a centre by 0.1 eV, or by 0.3 for an early metal's d and 0.7 for a metal's p."}, "notes": ["Our DFT code projects the states on free atoms' orbitals, made orthogonal by Löwdin's method, and our own script averages over energy, so counts and shares are approximate.", "A shell's centre is the mean energy of the middle 80% of its filled states, over all its element's atoms, and its marks are the means around their 10% and 90% points. Its count includes its share of the bonds, so a formally empty shell has one too.", "Energies are from the Fermi level, and states are counted down to −17 eV. A shell may have gaps between its marks, so its centre is a mean and needn't be a level. Weight in a distant band can pull a mark far out, and the centre too.", "Densities of states are of both spins, and are converged to about 5%, except beside narrow peaks and in dips. Those at the Fermi level are averaged over about 0.1 eV, so beside a steep edge they take in its tail.", "The rest of the states lies in shells that aren't named, such as most elements' outer s, or in no orbital, as between the atoms.", "These states are calculated without spin–orbit coupling, which would split Bi 6p, In 5p and Sn 5p."], "structure": {"cell": {"a": 7.627}, "sites": [["In", "4a", 0, 0, 0], ["Sn", "8c", 0.25, 0.25, 0.25], ["Bi", "4b", 0.5, 0.5, 0.5]], "relaxed_in": "r²SCAN+rVV10", "starting_structure": "a calculated one from the Alexandria database"}, "values": {"filled_shells": {"In 5s": {"electrons_per_atom": 1.5, "centre_eV": -4.6, "lower_mark_eV": -8.2, "upper_mark_eV": -1.2}, "In 5p": {"electrons_per_atom": 1.7, "centre_eV": -4.0, "lower_mark_eV": null, "upper_mark_eV": -0.4}, "Sn 5s": {"electrons_per_atom": 1.7, "centre_eV": -6.54, "lower_mark_eV": -9.1, "upper_mark_eV": -2.0}, "Sn 5p": {"electrons_per_atom": 2.3, "centre_eV": -3.02, "lower_mark_eV": -8.7, "upper_mark_eV": -0.5}, "Bi 6s": {"electrons_per_atom": 1.9, "centre_eV": -10.78, "lower_mark_eV": -12.2, "upper_mark_eV": -4.6}, "Bi 6p": {"electrons_per_atom": 2.9, "centre_eV": -3.21, "lower_mark_eV": -8.1, "upper_mark_eV": -0.6}}, "states_at_the_fermi_level_per_eV_per_atom": 0.71, "mean_states_per_eV_per_atom_in_ranges_from_the_fermi_level": {"−1.5 to 0 eV": 0.51, "−0.3 to 0 eV": 0.61, "0 to 0.3 eV": 0.6, "0 to 1.5 eV": 0.56}, "shares_at_the_fermi_level_percent": {"Sn 5p": 43, "Bi 6p": 20, "In 5p": 18, "Sn 5s": 7, "In 5s": 6, "Bi 6s": 2, "the rest": 3}, "states_at_the_fermi_level_per_eV_per_atom_of_its_element": {"In 5s": 0.16, "In 5p": 0.52, "Sn 5s": 0.11, "Sn 5p": 0.61, "Bi 6s": 0.055, "Bi 6p": 0.58}}, "ground_state": {"method": "r²SCAN+rVV10", "program": "our DFT code", "energy_above_hull_meV_per_atom": 182, "magnetic_order": "none"}, "notes_on_the_results": {"notes": ["Part of In 5p lies far down, among the s bands, which pull its lower mark down to −10.0 eV, so that isn't given as a value.", "Within 1.5 eV of the Fermi level the density of states, per eV and atom and averaged over about 0.1 eV, is highest (0.72) at +0.95 eV. Within 1.5 eV of the Fermi level it is lowest (0.37) at −1.45 eV."]}, "run_times": {"this_property": ["Our DFT code, r²SCAN+rVV10 single point with density of states (4 atoms, 8×8×8 k-mesh, 15×15×15 k-mesh for the density of states): 27 s on 4 vCPUs (Intel Xeon)."]}}